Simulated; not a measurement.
{"what": "The passage of one In atom through monolayer 1T-ZrS₂ with one S vacancy in the upper face.", "series": ["Metals through monolayer 1T-ZrS₂ with one S vacancy in the upper face (the metal changes)", "In through openings in monolayer 1T-ZrS₂ (the opening changes)", "In through sheets with one chalcogen vacancy in the upper face (the sheet changes)"], "method": "Plane-wave PAW DFT in our DFT code, with a smooth cutoff about 360 eV, Gaussian smearing of 0.01 eV, a dipole correction and a search for lower electronic states at each minimum and top. Structures, and every value that names no other method, are from r²SCAN+rVV10 on Γ alone, at its own lattice constant. The values of HSE06+rVV10, rev-vdW-DF2, RPBE are single points at those structures, and not their own minima or saddles. HSE06's rVV10 has our DFT code's own fitted damping. RPBE has no dispersion. Each value under energies includes the change that r²SCAN+rVV10 gave on a Γ-centred 3×3 k-mesh. The periodic cell is neutral, with one guest, and the sheet free-standing, with no substrate, metal film or field. Energies are static, with no zero-point or thermal terms, and with collinear spin and no spin–orbit coupling.", "search": "The learned potential PET-MAD-S 1.6 proposed the structures: it dropped the atom on up to ten spots of each face (or of one, where they're alike) and put it at 16 random places in the sheet, all within 2.7 Å of the defect's middle, and relaxed 15 ways through, of which 1 had its minima relaxed in DFT. The minima and tops given here were then relaxed in r²SCAN+rVV10, with every atom free and the cell fixed, the tops by a climbing elastic band. The atom was also dropped into the widest channel in r²SCAN+rVV10 itself. The path is the lowest over all those hops, which may be joined through copies by symmetry. Hops that looked far lower than the highest weren't climbed. No path was tried on which the atom stays behind in place of one of the sheet's, so a lower route may exist. The landings and the path were chosen on the coarser k-mesh. In choosing the deepest minimum, one more within 0.15 eV of the lowest was also compared on the finer one.", "lab_check": "The barriers are unchecked, as we found no measured one for a metal's passage through a known opening. Against related measurements, mostly on supported sheets or bulk crystals, r²SCAN+rVV10 missed two of our marks. Taking a top under the free atom's energy plus 0.3 eV as passable, it gave 4 of 5 reported outcomes (3 of them inferred with DFT's help), but not the only one that was blocked, Au at bilayer silica. For K on graphene it gave a binding 46% (0.46 eV) stronger, and a height just over 7% lower, than those on graphite, against marks of 25% and 7%. It met our marks on 6 bond lengths in graphene's holes (1.2% off on average; 4 are EXAFS fits of N-doped carbon powders) and on adatoms' sites and magnetism (5 of 6 right, but not Co's site).", "known_errors": "The search can miss a lower path or minimum. A second one, with other random starts and twice the effort, moved 5 of 58 random cases' barriers by over 0.1 eV: one down by 0.4 eV (53%), and four up by 8 to 14%. Another learned potential led DFT to a barrier over 0.1 eV lower in 2 of 27 (by 4 to 5%), and to such a deeper minimum in 1 of 28 (by 7% of its binding). Cells about twice as large moved 10 barriers by 0.05 eV on average (1.5% of their mean, but 45% of the smallest), and their binding energies by up to 7%, though the cases that depend most on the k-mesh weren't among them. In 4 cases VASP, on the same structures, differed by up to 0.02 eV in the barrier (at most 8%) and up to 0.13 eV in the binding energy (29% of that one).", "definitions": "A minimum counts if the guest has pulled none of the sheet's atoms from its place and lies within 3.5 Å of the defect's axis, or else only where no other was found. A landing is the lowest such one that an atom dropped from that side relaxed into, which can lie within the sheet, or at which the proposed paths stopped at over 1.9 Å from the middle on that side, if the way from there has the same top. A barrier is the path's top over that landing, so it leaves out the energy to get away again afterwards. The binding energy is the free atom's and the empty sheet's, less that of the deepest minimum that counts, which needn't lie on the path. A height is over the sheet's middle plane, as that lies about the atom. The solid metal is tetragonal In.", "doubts": ["Some of these results are doubtful; see the notes after them."], "empty_sheet": {"cell": "Zr16S31", "unstrained_lattice_constant_A": 3.678, "faces_are_alike": false, "widest_straight_channel_radius_to_the_nuclei_A": 2.06, "cell_moment_muB": {"r²SCAN+rVV10": 0.0, "HSE06+rVV10": 0.0, "rev-vdW-DF2": 0.0, "RPBE": 0.0}, "highest_filled_and_lowest_empty_level_from_the_upper_vacuum_eV": {"r²SCAN+rVV10": [-5.3, -5.15], "HSE06+rVV10": [-5.33, -5.0]}, "about": "This is the lowest form that was found from starts near the plain cut. One whose atoms have hopped to other sites could be lower.", "largest_move_as_the_opening_relaxed_A": 0.44}, "free_atom_moment_muB": {"r²SCAN+rVV10": 1.0, "HSE06+rVV10": 1.0, "rev-vdW-DF2": 1.0, "RPBE": 1.0}, "energies": {"barrier_from_above_eV": {"r²SCAN+rVV10": 3.38, "HSE06+rVV10": 3.31, "rev-vdW-DF2": 3.29, "RPBE": 3.41}, "barrier_from_below_eV": {"r²SCAN+rVV10": 3.34, "HSE06+rVV10": 3.2, "rev-vdW-DF2": 3.34, "RPBE": 3.57}, "binding_energy_eV": {"r²SCAN+rVV10": 2.35, "HSE06+rVV10": 2.38, "rev-vdW-DF2": 2.28, "RPBE": 1.68}, "top_over_the_free_atom_eV": {"r²SCAN+rVV10": 1.03, "HSE06+rVV10": 0.93, "rev-vdW-DF2": 1.01, "RPBE": 1.73}, "deepest_minimum_over_the_solid_metal_eV": {"r²SCAN+rVV10": 0.3}, "top_over_the_solid_metal_eV": {"r²SCAN+rVV10": 3.67}, "deepest_minimum_over_an_adatom_on_the_perfect_sheet_eV": {"r²SCAN+rVV10": 0.13, "HSE06+rVV10": 0.05, "rev-vdW-DF2": 0.21, "RPBE": 0.32}, "top_over_an_adatom_on_the_perfect_sheet_eV": {"r²SCAN+rVV10": 3.51, "HSE06+rVV10": 3.35, "rev-vdW-DF2": 3.49, "RPBE": 3.73}}, "agreement": {"barrier_from_above": "The 4 functionals span 0.12 eV (4% of r²SCAN+rVV10's value), and agree on the sign.", "binding_energy": "The 4 functionals span 0.70 eV (30% of r²SCAN+rVV10's value), and agree on the sign.", "top_over_the_free_atom": "The 4 functionals span 0.80 eV (78% of r²SCAN+rVV10's value), and agree on the sign."}, "rates": {"about": "log₁₀ of the passages a second of an atom at the upper landing, by Arrhenius's law with an assumed, and not calculated, attempt frequency of 10¹³ per second. It leaves out getting away on the far side, and the atom's leaving by easier ways.", "at_100_C": {"r²SCAN+rVV10": -32.7, "HSE06+rVV10": -31.7, "rev-vdW-DF2": -31.4, "RPBE": -33.1, "spread_in_decades": 1.6}, "at_400_C": {"r²SCAN+rVV10": -12.3, "HSE06+rVV10": -11.8, "rev-vdW-DF2": -11.6, "RPBE": -12.5, "spread_in_decades": 0.9}}, "landing_from_above": {"height_A": 2.75, "nearest_neighbours_A": {"S": [2.89, 2.9], "Zr": [3.56, 3.57]}, "guest_hirshfeld_moment_muB": 0.18, "guest_bader_charge_e": 0.39, "largest_move_of_a_sheet_atom_A": 0.21, "cell_moment_muB": {"r²SCAN+rVV10": 1.0, "HSE06+rVV10": 1.0, "rev-vdW-DF2": 1.0, "RPBE": 1.0}, "about_the_moments": "On the finer k-mesh r²SCAN+rVV10 gives the cell 0.78 μB, so these moments, and the splitting of any levels, come partly from the coarser one.", "highest_filled_and_lowest_empty_level_from_the_upper_vacuum_eV": {"r²SCAN+rVV10": [-5.08, -4.99], "HSE06+rVV10": [-5.14, -4.86]}}, "landing_from_below": {"height_A": -3.4, "nearest_neighbours_A": {"S": [2.87, 2.89, 2.9]}, "guest_hirshfeld_moment_muB": 0.0, "guest_bader_charge_e": 0.72, "largest_move_of_a_sheet_atom_A": 0.12, "cell_moment_muB": {"r²SCAN+rVV10": 1.0, "HSE06+rVV10": 1.0, "rev-vdW-DF2": 1.0, "RPBE": 1.0}, "about_the_moments": "On the finer k-mesh r²SCAN+rVV10 gives the cell 1.22 μB, so these moments, and the splitting of any levels, come partly from the coarser one.", "highest_filled_and_lowest_empty_level_from_the_upper_vacuum_eV": {"r²SCAN+rVV10": [-5.28, -5.19], "HSE06+rVV10": [-5.32, -5.04]}}, "top_of_the_path": {"height_A": -0.56, "nearest_neighbours_A": {"S": [2.46, 2.56, 2.61], "Zr": [2.73, 2.78, 3.06]}, "guest_hirshfeld_moment_muB": 0.01, "guest_bader_charge_e": 0.45, "sheet_bonds_opened": ["S–Zr from 2.54 to 4.37 Å"], "largest_move_of_a_sheet_atom_A": 1.01, "cell_moment_muB": {"r²SCAN+rVV10": 1.0, "HSE06+rVV10": 1.0, "rev-vdW-DF2": 1.0, "RPBE": 1.0}, "about_the_moments": "On the finer k-mesh r²SCAN+rVV10 gives the cell 0.55 μB, so these moments, and the splitting of any levels, come partly from the coarser one.", "highest_filled_and_lowest_empty_level_from_the_upper_vacuum_eV": {"r²SCAN+rVV10": [-5.32, -5.16], "HSE06+rVV10": [-5.37, -5.03]}, "energy_of_bending_the_sheet_alone_eV": 3.0}, "lower_minimum_away_from_the_opening": {"under_the_deepest_that_counts_eV": 0.07, "height_A": -3.52, "from_the_axis_A": 4.34, "nearest_neighbours_A": {"S": [2.86, 2.86, 2.98], "Zr": [3.62]}}, "path": {"about": "From above to below, in r²SCAN+rVV10, without the finer mesh. Energies count from the landing from above, and the images' include the smearing's entropy.", "steps": [{"minimum_eV": 0.0, "height_A": 2.75, "nearest_neighbours_A": {"S": [2.89, 2.9], "Zr": [3.56, 3.57]}}, {"hop": "climbed", "top_eV": 3.28, "images_height_A": [2.75, 2.3, 0.91, -0.56, -1.54, -2.83, -3.52, -3.56, -3.4], "images_eV": [0.0, 0.19, 2.04, 3.28, 2.86, 2.1, 0.58, 0.09, -0.01], "images_cell_moment_muB": [1.0, 1.0, 1.0, 1.0, 1.0, 1.0, 1.0, 1.0, 1.0]}, {"minimum_eV": -0.01, "height_A": -3.4, "nearest_neighbours_A": {"S": [2.87, 2.89, 2.9]}}], "crosses_this_far_from_the_axis_A": 0.6}, "structures": {"about": "Cartesian positions in Å, from r²SCAN+rVV10, of the guest and of 24 of the sheet's atoms about its way.", "cell": [[14.714, 0.0, 0.0], [-7.357, 12.742, 0.0], [0.0, 0.0, 17.0]], "empty": ["Zr -2.12 1.22 -0.30", "S -1.79 -1.03 -1.42", "Zr -3.71 4.32 0.07", "S -1.84 3.08 1.37", "S -3.85 2.22 -1.59", "Zr 0.00 -2.44 -0.30", "S 1.75 -3.13 1.37", "S 0.00 -4.44 -1.59", "Zr 2.12 1.22 -0.30", "S 3.59 0.05 1.37", "S 1.79 -1.03 -1.42", "Zr 0.00 4.25 0.01", "S 1.84 3.08 1.37", "S 0.00 2.06 -1.42", "S -1.85 5.32 -1.41", "Zr 3.68 -2.12 0.01", "Zr 5.59 1.06 0.07", "S 5.53 -1.05 -1.41", "Zr 3.71 4.32 0.07", "S 3.85 2.22 -1.59", "S 1.85 5.32 -1.41", "S -3.59 0.05 1.37", "Zr -3.68 -2.12 0.01", "S -1.75 -3.13 1.37"], "landing_from_above": ["In 0.00 1.07 2.54", "Zr -2.01 1.16 -0.41", "S -1.81 -1.08 -1.52", "Zr -3.71 4.28 0.09", "S -1.77 3.04 1.36", "S -3.84 2.24 -1.55", "Zr 0.00 -2.36 -0.28", "S 1.75 -3.08 1.40", "S 0.00 -4.42 -1.48", "Zr 2.00 1.16 -0.41", "S 3.51 0.05 1.33", "S 1.81 -1.08 -1.52", "Zr 0.00 4.28 -0.09", "S 1.77 3.04 1.36", "S 0.00 2.16 -1.61", "S -1.89 5.33 -1.42", "Zr 3.68 -2.14 -0.01", "Zr 5.56 1.07 0.09", "S 5.52 -1.03 -1.41", "Zr 3.71 4.28 0.09", "S 3.84 2.24 -1.55", "S 1.89 5.33 -1.42", "S -3.51 0.05 1.33", "Zr -3.69 -2.14 -0.02", "S -1.76 -3.08 1.40"], "landing_from_below": ["In 0.01 0.03 -3.45", "Zr -2.14 1.22 -0.19", "S -1.76 -1.01 -1.40", "Zr -3.72 4.32 0.07", "S -1.82 3.12 1.40", "S -3.81 2.21 -1.56", "Zr 0.00 -2.46 -0.20", "S 1.78 -3.14 1.39", "S 0.00 -4.40 -1.57", "Zr 2.14 1.23 -0.18", "S 3.61 0.01 1.42", "S 1.76 -1.01 -1.40", "Zr 0.00 4.31 0.02", "S 1.82 3.12 1.40", "S 0.00 2.02 -1.39", "S -1.85 5.30 -1.44", "Zr 3.73 -2.15 0.02", "Zr 5.61 1.06 0.07", "S 5.52 -1.04 -1.44", "Zr 3.72 4.32 0.07", "S 3.81 2.20 -1.56", "S 1.85 5.30 -1.43", "S -3.61 0.01 1.41", "Zr -3.73 -2.15 0.01", "S -1.79 -3.14 1.40"], "top_of_the_path": ["In 0.17 0.56 -0.72", "Zr -2.50 1.34 -0.74", "S -1.68 -1.04 -1.61", "Zr -3.82 4.36 -0.05", "S -1.88 3.03 1.01", "S -4.26 2.44 -1.81", "Zr 0.08 -2.45 -0.19", "S 1.78 -3.13 1.51", "S 0.02 -4.41 -1.51", "Zr 2.56 1.00 0.52", "S 4.03 -0.22 1.95", "S 2.12 -1.01 -1.24", "Zr -0.12 4.24 -0.37", "S 1.65 3.15 1.32", "S -0.57 2.40 -2.19", "S -1.98 5.43 -1.59", "Zr 3.84 -2.23 0.29", "Zr 5.75 1.04 0.29", "S 5.55 -1.06 -1.24", "Zr 3.68 4.23 0.12", "S 3.81 2.04 -1.24", "S 1.94 5.26 -1.51", "S -3.54 0.10 1.17", "Zr -3.72 -2.12 -0.06", "S -1.75 -3.06 1.35"]}, "notes_on_the_results": {"doubts": ["The program couldn't confirm that the top is a first-order saddle."]}, "run_times": ["relaxation with r²SCAN+rVV10 in our DFT code (3 atoms): 7 s on 8 vCPUs (AMD EPYC).", "starting structures, relaxed by the learned potential PET-MAD-S 1.6 (47 atoms): 32 s on 4 vCPUs (AMD EPYC).", "r²SCAN+rVV10 relaxations in our DFT code, with searches for lower electronic states, 23 runs (47 to 48 atoms): 45 to 282 s each on 16 vCPUs (AMD EPYC, Intel Xeon, Intel Xeon 6975P-C).", "a search for resting places and paths, by the learned potential PET-MAD-S 1.6 (48 atoms): 302 s on 8 vCPUs (AMD EPYC).", "r²SCAN+rVV10 climbing elastic band in our DFT code, with a search for lower electronic states at its top (48 atoms): 1,199 s on 16 vCPUs (Intel Xeon).", "single points in our DFT code, with searches for lower electronic states, by r²SCAN+rVV10, rev-vdW-DF2, RPBE, 6 runs (1 to 48 atoms): 186 to 788 s each on 16 vCPUs (AMD EPYC, Intel Xeon, Intel Xeon 6975P-C).", "HSE06+rVV10 single point in our DFT code, started from r²SCAN+rVV10's, with searches for lower electronic states, 3 runs (48 atoms): 41 to 50 s each on one H100.", "single points in our DFT code, with searches for lower electronic states, by r²SCAN+rVV10 (47 atoms): 73 s on 16 vCPUs (Intel Xeon).", "HSE06+rVV10 single point in our DFT code, started from r²SCAN+rVV10's, with searches for lower electronic states, 2 runs (1 to 47 atoms): 27 to 35 s each on one H200.", "r²SCAN+rVV10 relaxation of the solid metal in our DFT code (1 atoms): 25 s on 8 vCPUs (AMD EPYC)."]}